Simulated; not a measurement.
{"fragment": "SiH3N(CH3)2", "formula": "SiC2H9N", "covered_by": "(Cp)*, 3 in the cell, or 1.9 a nm²", "abbreviations": {"Cp": "cyclopentadienyl, C5H5"}, "face": "NiSi(111)", "about": "Part of a network of reactions for the thermal atomic layer deposition of NiSi on itself. The slab was cut from the crystal at rev-vdW-DF2's lattice (a = 5.156, b = 3.364, c = 5.600 Å), and is 8.2 Å thick, with its lowest 57% of atoms held and Ni and Si outermost. In rev-vdW-DF2 it had the lowest surface energy, by only 1 to 3%, of 39 endings of 9 low-index faces that aren't polar, each in its smallest cell, at chemical potentials midway between those of the film's equilibria with its two neighbouring solids. In rev-vdW-DF2's tests of this slab with Cl, CO and an adatom, a finer k-mesh than the energies' moved an energy of adsorption by up to 0.01 eV (0.8%), a wider cell (where the site was the same) by 0.009 eV (0.7%), and more held layers by 0.03 eV (2.3%), where the percentages are of those energies' mean size.", "method": "Plane-wave PAW DFT in our DFT code. rev-vdW-DF2 made the structures and vibrations, from starts that learned potentials proposed, and r²SCAN+rVV10, optB88-vdW and RPBE are single points on those structures. optB88-vdW is close kin to rev-vdW-DF2, so their agreement shows little. RPBE has no dispersion, so it binds large fragments too weakly, to the slab and to each other. A star marks what is adsorbed. Energies are electronic, with no zero-point energy unless they say so. PET-MAD ran with D3 dispersion. The slab is Ni56Si64, with its lowest 68 atoms held, in a cell of 1.54 nm² by 27.5 Å, with a dipole correction. Its k-mesh is 2×2 shifted for structures and 3×3 shifted for energies, which are extrapolated from a Gaussian smearing of 0.2 eV. Each energy had a search for lower electronic states. rev-vdW-DF2's also tested for a magnet, and the other methods have spin only where it found one. In a bond or a structure the slab's atoms are marked (s) and the layer's (l), and z is from the slab's highest atom under the layer alone. Atoms count as bonded within 1.22 times the sum of their covalent radii plus 0.1 Å, and hollows of different stacking aren't told apart. Wavenumbers are with the slab held still, so by the reduced mass the stretch of a bond to one of its atoms is too low, by up to about half where that atom is much the lighter. The layer is held still too, so the stretch of a heavy atom's bond to one of its light atoms can be several times too low. The layer's copies are spectators, and whatever the equation names is added to them. Every structure has that same count, which stay whole on the slab but are arranged anew, and its energy is taken against the layer alone, as its own search arranged it, which needn't be the lowest way. What is added can squeeze the spectators into the rest of a small cell, which can cost more than on a wide face at this coverage. Only a metal atom that is added, bare or in a complex, may bond to spectators, and not if one of its ligands is their like. Any other bond to one counts as another species, and so as another step. Whether such a layer would form, or last at a process's temperature, isn't tested here.", "the_layer_alone_in_rev-vdW-DF2": {"copies_by_their_bonds": {"C to 1 Si (×3)": 3}}, "known_errors": ["Against 9 binding energies of H, O and small molecules on Ru, Rh and Ir, derived from measurements, the mean absolute error was 0.33 eV (29% of the mean size) in rev-vdW-DF2, 0.49 (43%) in r²SCAN+rVV10, 0.33 (29%) in optB88-vdW and 0.29 (25%) in RPBE. In rev-vdW-DF2, all of them were too strong. RPBE's error is mostly that of NH₃ and two alkanes, which it binds too weakly or not at all. In rev-vdW-DF2, 7 differences between them of over 0.2 eV (0.61 on average) were 25% off, and 100% had the right sign. So rev-vdW-DF2 missed our pass mark (0.2 eV and 25%, with differences under 50% off and 85% right in sign). Trends between faces are barely tested. No measured case had a halogen, a precursor or a large ligand, or was on Mo or a compound.", "That check is of clean faces. Among spectators only two values were checked, water's binding among O on Ru and CO's barrier to burning among O on Rh (with 0.44 of a layer, against the measured 0.5), and the mean absolute error was 0.18 eV (20% of the mean size) in rev-vdW-DF2, 0.33 (37%) in r²SCAN+rVV10, 0.18 (21%) in optB88-vdW and 0.27 (30%) in RPBE. These are too few for a pass.", "A lower arrangement may exist. A fragment that is no step's reactant has seldom had such a start.", "Of 161 random states and tops on covered faces, a search twice as long from another seed found one lower by over 0.1 eV for 29 (18%), by 1.12 eV at most, and only a higher one for 25. It found one for 1 of the 2 that had none.", "In 14 random cases with no spin in the narrower cells, VASP's r²SCAN+rVV10 gave the saddles' heights over their two ends within 0.008 eV of this program's on average (1.0% of their mean size), and 0.04 eV at worst."], "search": "The learned potential PET-MAD relaxed 112 starts, and then 128 changes to the lowest. The starts brought the free molecule down onto the layer or into a hole in it, or took its poses from the clean face, so a lower form may lie behind a barrier. Some were set aside, as it broke up (2 starts). Another learned potential relaxed the lowest again. DFT relaxed 5 of the proposed structures.", "reaction": "SiH3N(CH3)2(g) → SiH3N(CH3)2*", "its_energy_eV": {"covered": {"rev-vdW-DF2": -0.73, "r²SCAN+rVV10": -0.87, "optB88-vdW": -0.9, "RPBE": 0.47, "range": "1.37 eV, 185% of their mean size (0.17 eV without RPBE)", "signs": "differ, but only by RPBE's"}, "clean": {"rev-vdW-DF2": -1.21, "r²SCAN+rVV10": -1.4, "optB88-vdW": -1.24, "RPBE": -0.09}}, "rise_from_the_clean_face_eV": {"rev-vdW-DF2": 0.48, "r²SCAN+rVV10": 0.53, "optB88-vdW": 0.33, "RPBE": 0.56, "range": "0.23 eV, 48% of their mean size (0.20 eV without RPBE)", "signs": "agree"}, "entrance": "PET-MAD pressed the molecule through the layer onto the slab and lifted it off in several ways, and DFT relaxed only the highest point of the lowest one or two, with the height of its centre held and springs that keep its bonds from stretching far, which can raise it. A point whose layer then moved by over 0.8 Å is passed over, so the easiest way in may be lower. It lay 4.2 Å from the slab, and at -0.29 eV against the free molecule in rev-vdW-DF2. So no clear barrier over the gas was seen, but the potential may hide one further in. The layer moved by up to 0.3 Å in that relaxation, so a point further in may lie higher.", "in_rev-vdW-DF2": {"bonded": "N to 1 Si", "bonded_on_the_clean_face": "N to 1 Si", "bonds_to_the_slab_Å": {"N5–Si(s)": [2.06]}, "own_bonds_Å": {"C1–N5": 1.5, "N5–C6": 1.5, "N5–Si10": 1.84, "Si10–H11": 1.48, "Si10–H12": 1.48, "Si10–H13": 1.5}, "bader_charge_e": -0.07, "bader_charges_e": {"C1": 0.24, "N5": -1.48, "C6": 0.25, "Si10": 2.69}, "work_function_eV": {"the_layer_alone": 3.72, "with_it": 3.47}, "wavenumbers_cm-1": "73 80 95 137 181 201 241 273 292 313 333 429 570 609 655 837 858 883 920 989 1078 1090 1150 1199 1379 1404 1415 1419 1433 1438 2102 2194 2247 2914 2922 2995 2998 3008 3068", "to_the_nearest_spectators_Å": ["H7–H(l) 1.84", "H12–H(l) 2.05", "H3–H(l) 2.49"], "structure_Å": "C1 0.00 0.00 2.65; H2 0.02 0.23 3.73; H3 0.03 -1.09 2.49; H4 0.87 0.43 2.13; N5 -1.26 0.54 2.04; C6 -1.44 1.98 2.42; H7 -0.67 2.58 1.92; H8 -1.35 2.10 3.51; H9 -2.42 2.33 2.07; Si10 -2.63 -0.39 2.82; H11 -3.93 0.22 2.45; H12 -2.48 -1.83 2.55; H13 -2.36 -0.11 4.27; Si(s) -1.02 0.37 0.00; H(l) 0.69 3.82 2.06; H(l) -2.27 -3.86 2.32; H(l) 1.91 -2.69 2.11"}, "notes": ["Some of the clean face's values are from a cell of another width."], "doubts": ["Some of these results are doubtful; see the notes after them."], "notes_on_the_results": {"doubts": ["In rev-vdW-DF2 1 of 5 starts of SiH3N(CH3)2* didn't stay as they were. The lowest of those became SiH2N(CH3)2* + H*, 0.32 eV below the given state, which may be short-lived.", "In rev-vdW-DF2 1 of 5 starts of SiH3N(CH3)2* on the clean face didn't stay as they were. The lowest of those became SiH2N(CH3)2* + H*, 0.48 eV below the given state, which may be short-lived.", "On PET-MAD 13 of 112 starts of SiH3N(CH3)2* on the clean face broke up, so it may split as it lands. Its state is only the lowest that stayed whole."]}, "run_times": ["a search for a fragment's layers with the learned potential PET-MAD (200 atoms): 3,803 s on 16 vCPUs (AMD EPYC).", "anneals by molecular dynamics, and relaxations with a learned potential, and not DFT (150 atoms): 98 s on one shared H100.", "relaxations with a learned potential, and not DFT, 2 runs (150 to 163 atoms): 2 to 3 s each on one shared H100.", "rev-vdW-DF2 relaxation of a slab in our DFT code, 9 runs (150 to 163 atoms): 101 to 1,108 s each on 16 vCPUs (AMD EPYC, Intel Xeon).", "rev-vdW-DF2 single point on a slab in our DFT code, with a search for lower electronic states, 5 runs (150 to 163 atoms): 87 to 819 s each on 16 vCPUs (AMD EPYC, Intel Xeon).", "a search for a fragment's poses with the learned potential PET-MAD (133 atoms): 1,913 s on 16 vCPUs (Intel Xeon).", "a search for a fragment's poses among spectators with the learned potential PET-MAD (163 atoms): 3,928 s on 16 vCPUs (Intel Xeon).", "r²SCAN+rVV10 single point on a slab in our DFT code, with a search for lower electronic states, 4 runs (150 to 163 atoms): 307 to 694 s each on 16 vCPUs (AMD EPYC, Intel Xeon).", "optB88-vdW single point on a slab in our DFT code, with a search for lower electronic states, 4 runs (150 to 163 atoms): 88 to 286 s each on 16 vCPUs (AMD EPYC, Intel Xeon).", "RPBE single point on a slab in our DFT code, with a search for lower electronic states, 4 runs (150 to 163 atoms): 64 to 268 s each on 16 vCPUs (AMD EPYC, Intel Xeon).", "rev-vdW-DF2 force constants of an adsorbate by finite differences in our DFT code, 3 runs (163 atoms): 852 to 993 s each on 16 vCPUs (AMD EPYC).", "rev-vdW-DF2 relaxation with a molecule's height held in our DFT code, with the learned potential PET-MAD choosing the steps, 2 runs (163 atoms): 251 to 570 s each on 16 vCPUs (Intel Xeon).", "a run of our DFT code that needed more memory (163 atoms): 1,130 s on 16 vCPUs (AMD EPYC).", "rev-vdW-DF2 single point on a slab in our DFT code, with a search for lower electronic states (163 atoms): 318 s on 32 vCPUs (AMD EPYC)."]}